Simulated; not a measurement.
{"material": "amorphous SiO₂/largely crystalline HfO₂ with an oxide layer of Ra", "family": "dipole layers between amorphous silica and largely crystalline hafnia", "design": {"dopant": "Ra", "codopant": null, "share": 50}, "added_cations_1e14_per_cm2": {"Ra": 7.26}, "method": "Learned potentials made this structure. NEP89 quenched the two films, and PET-MAD relaxed them, and then, with every mass set to 25 u, melted the middle of the stack at 5000 K, held it at 3200 K for 4.5 ps, cooled it to 1400 K in 9 ps and then to 100 K, and relaxed it. r²SCAN at 500 eV (PAW, Γ point, dipole correction) then relaxed it for up to 12 steps, towards 0.12 eV/Å. Atoms tagged 0 stayed where the potentials put them, and those tagged 2 moved as one body. The undoped stacks' and crystalline oxides' values were calculated beforehand in the DFT code, with the same PAW files. A threshold shift is the vacuum step of a blank, which is the same stack with a layer of HfO₂, less this stack's.", "check_against_measurements": "This method missed its check: for six elements, differences between mean shifts were 0.32 V off, where 0.25 was allowed and predicting no change gives 0.44. That supports a large change's direction, and not its size. The other quantities are unchecked. No measured shift was compared for Ra.", "limits": "There is no silicon channel, gate metal or fixed charge, and the layer was put at the interface by hand. The potentials have no explicit long-range electrostatics. PET-MAD's energies favour large dipoles more than r²SCAN's do, so it probably exaggerates differences between layers. The slab's free faces can set its gap. The melt's height is fixed by an assumed volume for each oxide, which the added thickness mostly repeats.", "note": "This is one small glass. Its step scatters from glass to glass by 0.6 to 1.2 V, depending on the layer, so only the mean of many is a prediction. A state's shares are as the DFT code divides it among the atoms, and another division would give other shares.", "zero_of_the_shifts": "The blank only adds HfO₂ to HfO₂, which should shift nothing, yet its vacuum step lies 0.26 ± 0.05 V from that of the stack with no layer, for an unknown cause. So the zero of these shifts is unsure by about that much, and those from the blank were mostly more negative than the measured ones.", "threshold_shift_of_all_cells_V": {"mean": -1.057, "standard_error": 0.083, "cells": 127, "mean_from_the_stack_with_no_layer": -0.793}, "r2SCAN": {"vacuum_step_hafnia_less_silica_eV": -1.063, "slab_gap_eV": 2.532, "highest_filled_state_shares": {"Si": 0.0, "O": 0.89, "Hf": 0.0, "Ra": 0.11}, "lowest_empty_state_shares": {"Si": 0.0, "O": 0.43, "Hf": 0.57, "Ra": 0.0}, "threshold_shift_V": -0.185, "largest_force_left_eV_per_angstrom": 0.093, "dopants": {"Ra": {"effective_coordination_number": 5.15, "oxygen_bond_angstrom": 2.772, "share_of_its_oxygens_on_Si": 0.35, "share_of_its_oxygens_on_Hf": 0.65}}, "Si_O_Si_bridges": 44, "oxygens_on_one_Si": 7, "O_O_bonds": 0}, "structure_from_the_learned_potentials": {"cell_angstrom": [10.5, 10.5, 30.0], "elements": "Si O O O O O O Si O Si O O Si O Si Si O O O O O O O Si O Si Si Si O Si O O Si O Si O O O Si Si O O O O O O Si Si O O O O O O Si Si O O O O O Si Si O O O O Si O Si O Si Hf O O Hf O O Hf Hf Hf O O Hf O O Hf O O O O O O Hf Hf O O Hf O O O O O O O O Hf O O Hf O O Hf Hf O O Hf O O O O O O Hf O Hf O O O Hf O O O Hf Hf Hf Hf O O O O O Hf Hf O Ra O O O Ra Ra Ra O O O Ra Ra O Ra Ra", "tags": "1110101010101110100110010101011000111110100101100001110011010011010000012111122211122211212122121112111211122212212212112221211112122121212122221111111111111111", "positions_angstrom": [[6.434, 2.768, 10.649], [2.611, 10.11, 11.254], [1.759, 1.919, 11.703], [4.388, 4.452, 6.089], [2.429, 7.61, 12.038], [7.135, 4.186, 6.022], [10.382, 0.48, 10.525], [8.097, 5.47, 6.398], [6.665, 2.311, 12.174], [2.338, 1.19, 5.833], [6.269, 1.384, 9.823], [5.652, 2.505, 7.466], [4.54, 7.134, 9.318], [7.618, 6.175, 10.213], [9.994, 8.667, 13.681], [0.326, 8.301, 8.458], [10.481, 7.259, 14.342], [5.387, 7.601, 8.067], [7.51, 8.94, 7.0], [6.201, 10.302, 13.12], [6.619, 8.002, 11.924], [2.685, 3.723, 7.801], [7.8, 0.941, 7.591], [0.336, 2.042, 10.797], [9.202, 10.196, 5.445], [5.653, 1.336, 13.027], [0.176, 9.542, 5.776], [4.048, 4.947, 10.479], [9.549, 5.746, 5.697], [3.06, 1.135, 11.13], [5.186, 6.282, 10.706], [5.148, 8.707, 5.805], [6.307, 1.23, 8.238], [0.181, 9.492, 7.39], [2.578, 8.559, 10.789], [5.09, 3.696, 10.521], [9.571, 8.583, 9.507], [3.542, 5.838, 9.164], [7.426, 4.979, 9.119], [5.132, 10.328, 6.061], [8.329, 8.84, 13.766], [1.743, 5.409, 5.861], [5.978, 4.854, 8.303], [2.976, 4.71, 11.589], [0.517, 6.892, 7.668], [3.328, 1.713, 9.627], [6.678, 6.447, 11.53], [0.481, 6.482, 6.094], [0.49, 7.967, 5.308], [2.345, 2.781, 5.376], [3.814, 0.568, 5.516], [4.012, 8.458, 9.998], [1.547, 8.37, 9.524], [9.946, 2.988, 11.659], [2.765, 4.144, 6.231], [6.256, 7.944, 6.736], [7.628, 3.596, 9.936], [8.149, 9.986, 11.347], [8.501, 5.274, 7.973], [4.27, 1.365, 12.154], [6.557, 0.323, 5.398], [7.849, 10.387, 6.329], [7.33, 9.296, 12.556], [10.276, 8.713, 12.043], [1.267, 0.123, 5.204], [0.896, 2.638, 9.374], [5.297, 0.058, 7.687], [2.272, 2.344, 8.547], [1.971, 1.234, 7.417], [5.749, 4.013, 6.912], [7.004, 6.656, 6.118], [9.625, 9.582, 10.799], [10.015, 2.297, 24.361], [6.326, 10.004, 17.534], [5.466, 1.757, 19.419], [9.755, 5.628, 21.128], [7.88, 0.545, 21.202], [3.617, 4.045, 24.788], [2.174, 7.544, 23.266], [4.765, 5.794, 24.354], [1.698, 4.257, 19.255], [7.066, 7.145, 18.1], [3.216, 5.774, 19.082], [10.013, 5.796, 24.37], [6.015, 5.795, 22.769], [6.057, 0.544, 24.735], [7.047, 0.484, 19.215], [5.23, 4.157, 20.562], [8.865, 7.547, 24.796], [5.82, 9.637, 20.056], [8.868, 0.553, 24.796], [8.66, 9.702, 19.07], [8.866, 4.045, 24.791], [4.764, 9.291, 24.36], [9.506, 9.437, 20.81], [0.764, 9.289, 22.784], [1.7, 4.467, 17.23], [3.504, 5.722, 16.917], [4.882, 4.378, 16.642], [0.808, 4.048, 24.734], [2.738, 7.534, 21.202], [2.83, 2.56, 19.111], [8.285, 4.196, 21.193], [3.292, 9.293, 22.972], [0.552, 8.834, 19.667], [3.386, 9.032, 19.036], [0.563, 5.664, 15.812], [8.544, 2.297, 22.972], [0.808, 0.546, 24.734], [7.43, 7.546, 23.262], [8.333, 2.098, 19.051], [3.617, 7.544, 24.786], [10.016, 9.295, 24.371], [4.218, 5.752, 20.958], [8.543, 9.298, 22.985], [3.289, 5.794, 22.971], [4.11, 2.428, 20.668], [0.771, 2.295, 22.778], [2.428, 0.591, 16.05], [5.192, 7.283, 20.248], [0.763, 5.799, 22.782], [3.296, 2.293, 22.977], [6.058, 4.051, 24.734], [9.201, 2.257, 20.812], [3.617, 0.542, 24.79], [4.126, 9.191, 20.931], [2.652, 4.149, 21.171], [0.013, 3.646, 20.102], [0.628, 6.051, 19.739], [7.431, 0.547, 23.268], [8.901, 7.409, 21.096], [8.542, 5.797, 22.981], [6.057, 7.541, 24.73], [5.552, 8.287, 18.37], [7.428, 4.047, 23.262], [1.901, 7.565, 19.116], [4.764, 2.294, 24.367], [0.421, 4.386, 14.376], [6.018, 2.301, 22.784], [4.468, 7.468, 16.892], [0.807, 7.546, 24.744], [6.018, 9.29, 22.777], [2.179, 4.044, 23.262], [2.18, 0.543, 23.263], [5.356, 1.987, 14.427], [1.242, 0.55, 18.359], [3.312, 0.532, 21.163], [10.466, 0.726, 20.77], [1.541, 7.301, 17.171], [8.89, 8.25, 16.87], [0.416, 5.513, 11.975], [7.207, 4.61, 18.246], [0.183, 9.848, 14.49], [2.731, 5.943, 15.121], [6.778, 5.45, 12.711], [2.785, 8.673, 14.764], [0.879, 1.885, 14.278], [9.4, 5.689, 16.797], [4.577, 1.578, 16.816], [4.625, 4.536, 13.815]]}, "structure_after_r2SCAN": {"cell_angstrom": [10.5, 10.5, 30.0], "elements": "Si O O O O O O Si O Si O O Si O Si Si O O O O O O O Si O Si Si Si O Si O O Si O Si O O O Si Si O O O O O O Si Si O O O O O O Si Si O O O O O Si Si O O O O Si O Si O Si Hf O O Hf O O Hf Hf Hf O O Hf O O Hf O O O O O O Hf Hf O O Hf O O O O O O O O Hf O O Hf O O Hf Hf O O Hf O O O O O O Hf O Hf O O O Hf O O O Hf Hf Hf Hf O O O O O Hf Hf O Ra O O O Ra Ra Ra O O O Ra Ra O Ra Ra", "tags": "1110101010101110100110010101011000111110100101100001110011010011010000012111122211122211212122121112111211122212212212112221211112122121212122221111111111111111", "positions_angstrom": [[6.38, 2.815, 10.624], [2.652, 10.118, 11.324], [1.598, 1.857, 11.719], [4.388, 4.452, 6.089], [2.375, 7.566, 11.919], [7.135, 4.186, 6.022], [10.23, 0.529, 10.378], [8.097, 5.47, 6.398], [6.615, 2.394, 12.149], [2.338, 1.19, 5.833], [6.243, 1.41, 9.812], [5.652, 2.505, 7.466], [4.465, 7.165, 9.272], [7.499, 6.186, 10.249], [9.842, 8.795, 13.549], [0.326, 8.301, 8.458], [10.361, 7.409, 14.173], [5.387, 7.601, 8.067], [7.51, 8.94, 7.0], [6.084, 10.411, 12.99], [6.417, 8.031, 11.877], [2.685, 3.723, 7.801], [7.8, 0.941, 7.591], [0.258, 2.06, 10.733], [9.202, 10.196, 5.445], [5.577, 1.468, 13.022], [0.176, 9.542, 5.776], [3.96, 4.941, 10.341], [9.549, 5.746, 5.697], [2.969, 1.18, 11.187], [5.044, 6.3, 10.645], [5.148, 8.707, 5.805], [6.307, 1.23, 8.238], [0.181, 9.492, 7.39], [2.563, 8.602, 10.766], [5.04, 3.728, 10.425], [9.519, 8.556, 9.431], [3.501, 5.868, 9.02], [7.407, 5.004, 9.133], [5.132, 10.328, 6.061], [8.185, 8.916, 13.611], [1.743, 5.409, 5.861], [5.978, 4.854, 8.303], [2.816, 4.65, 11.35], [0.517, 6.892, 7.668], [3.27, 1.71, 9.662], [6.488, 6.462, 11.537], [0.481, 6.482, 6.094], [0.49, 7.967, 5.308], [2.345, 2.781, 5.376], [3.814, 0.568, 5.516], [3.962, 8.514, 9.908], [1.53, 8.471, 9.492], [9.851, 3.017, 11.575], [2.765, 4.144, 6.231], [6.256, 7.944, 6.736], [7.602, 3.606, 9.909], [7.986, 9.957, 11.164], [8.501, 5.274, 7.973], [4.168, 1.54, 12.183], [6.557, 0.323, 5.398], [7.849, 10.387, 6.329], [7.16, 9.351, 12.424], [10.182, 8.814, 11.93], [1.267, 0.123, 5.204], [0.873, 2.647, 9.327], [5.297, 0.058, 7.687], [2.272, 2.344, 8.547], [1.971, 1.234, 7.417], [5.749, 4.013, 6.912], [7.004, 6.656, 6.118], [9.501, 9.623, 10.681], [10.071, 3.112, 24.294], [6.261, 10.78, 17.448], [5.423, 2.562, 19.263], [9.723, 6.428, 21.043], [7.807, 1.371, 21.117], [3.673, 4.861, 24.72], [2.231, 8.359, 23.198], [4.822, 6.609, 24.286], [1.653, 5.056, 19.221], [7.041, 7.818, 17.976], [3.157, 6.56, 19.018], [10.069, 6.611, 24.302], [6.071, 6.61, 22.702], [6.113, 1.359, 24.668], [6.975, 1.244, 19.088], [5.182, 4.951, 20.487], [8.922, 8.362, 24.729], [5.803, 10.395, 19.977], [8.925, 1.368, 24.728], [8.606, 10.481, 18.96], [8.922, 4.86, 24.724], [4.82, 10.106, 24.292], [9.464, 10.24, 20.679], [0.821, 10.104, 22.717], [1.725, 5.175, 17.221], [3.484, 6.42, 16.849], [4.789, 5.038, 16.517], [0.864, 4.863, 24.667], [2.72, 8.348, 21.137], [2.738, 3.324, 19.07], [8.231, 4.995, 21.138], [3.349, 10.108, 22.904], [0.476, 9.625, 19.524], [3.29, 9.9, 18.947], [0.597, 6.047, 15.629], [8.6, 3.112, 22.905], [0.865, 1.361, 24.667], [7.486, 8.361, 23.195], [8.348, 2.831, 18.902], [3.673, 8.359, 24.719], [10.072, 10.11, 24.304], [4.189, 6.552, 20.854], [8.599, 10.113, 22.918], [3.345, 6.61, 22.903], [4.074, 3.218, 20.527], [0.828, 3.11, 22.711], [1.976, 1.269, 15.869], [5.125, 8.085, 20.126], [0.819, 6.614, 22.715], [3.352, 3.108, 22.91], [6.114, 4.866, 24.667], [9.113, 3.06, 20.696], [3.674, 1.357, 24.723], [4.062, 10.008, 20.776], [2.628, 4.964, 21.114], [-0.043, 4.466, 20.073], [0.609, 6.878, 19.708], [7.487, 1.362, 23.2], [8.862, 8.221, 21.073], [8.598, 6.612, 22.914], [6.113, 8.356, 24.663], [5.59, 9.008, 18.252], [7.484, 4.862, 23.195], [1.877, 8.384, 18.982], [4.82, 3.109, 24.299], [0.664, 4.635, 14.322], [6.074, 3.116, 22.716], [4.357, 8.221, 16.894], [0.863, 8.362, 24.676], [6.074, 10.105, 22.71], [2.235, 4.859, 23.194], [2.236, 1.358, 23.196], [5.345, 2.101, 14.436], [0.93, 1.454, 18.222], [3.312, 1.358, 21.139], [10.388, 1.538, 20.73], [1.428, 8.024, 17.106], [9.138, 8.746, 16.9], [0.379, 5.691, 11.865], [7.175, 5.209, 17.943], [-0.04, 10.004, 14.365], [2.675, 6.582, 15.084], [6.451, 5.457, 12.713], [2.61, 9.35, 14.752], [0.018, 2.164, 14.176], [9.442, 6.066, 16.661], [4.249, 2.205, 16.775], [4.152, 4.661, 13.779]]}, "run_times": ["melt and quench of 2 cells with the learned potential PET-MAD, 64 runs (160 atoms): 1,939 to 7,159 s each on 4 vCPUs (AMD EPYC, Intel Xeon).", "r²SCAN relaxation, 127 runs (160 atoms): 325 to 2,593 s each on 16 vCPUs (AMD EPYC, Intel Xeon).", "HSE06 single point, 4 runs (160 atoms): 514 to 801 s each on 16 vCPUs (AMD EPYC, Intel Xeon)."]}